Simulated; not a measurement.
{"series": "B on C's site in diamond, at each charge, as a scatterer of heat", "what_changes": "the charge", "about": "These values are gathered from the members' own records, and the series may have further members that aren't given here. A pair of members is compared in the methods that have both. The methods disagree on it if two put it in opposite orders, each by more than any stated margin, and it's otherwise too close to tell if one is within that margin. Signs are counted likewise. A percentage is null where the mean size is within the margin. Agreement between methods doesn't show that they're right.", "quantities": [{"quantity": "the thermal resistivity that 1e20 defects per cm³ add at 300 K, in m K/kW", "methods_and_checks": ["Each value is from VASP's force constants in that method, our T-matrix for one defect, and phono3py's Boltzmann equation, with our own sum over the three lowest branches. HSE06 and PBEsol take part of their force constants from r²SCAN, so the three aren't independent. Scattering by free carriers is left out, and for dopants that give them the measured added resistivity is typically four times r²SCAN's. For other impurities r²SCAN's is typically off by a factor of 1.6, either way. Both missed our pass mark of 1.5. Defects nearly always lower the conductivity, so the tally of signs says little here."], "members": [{"member": "a charge of 0", "note": "It's rough in every method, for a reason that its own record gives.", "r²SCAN": 0.369, "HSE06": 0.352, "PBEsol": 0.393}, {"member": "a charge of −1", "r²SCAN": 0.0623, "HSE06": 0.0581, "PBEsol": 0.0646}], "agreement": {"all methods": {"on_each_member's_sign": {"agree": 2, "disagree": 0}, "on_each_pair's_order": {"agree": 1, "disagree": 0}}, "HSE06 against r²SCAN": {"on_each_member's_sign": {"agree": 2, "disagree": 0}, "on_each_pair's_order": {"agree": 1, "disagree": 0}, "mean_difference": -0.0106, "mean_absolute_difference_as_percent_of_the_mean_size": 4.9, "mean_absolute_difference_in_changes_between_members_as_percent_of_their_mean_size": 4.2}, "PBEsol against r²SCAN": {"on_each_member's_sign": {"agree": 2, "disagree": 0}, "on_each_pair's_order": {"agree": 1, "disagree": 0}, "mean_difference": 0.0132, "mean_absolute_difference_as_percent_of_the_mean_size": 6.1, "mean_absolute_difference_in_changes_between_members_as_percent_of_their_mean_size": 7.1}}}, {"quantity": "the fall in the conductivity, as a mean over directions, at 300 K with 1e20 defects per cm³, in per cent", "methods_and_checks": ["Each value is from VASP's force constants in that method, our T-matrix for one defect, and phono3py's Boltzmann equation, with our own sum over the three lowest branches. HSE06 and PBEsol take part of their force constants from r²SCAN, so the three aren't independent. Scattering by free carriers is left out, and for dopants that give them the measured added resistivity is typically four times r²SCAN's. For other impurities r²SCAN's is typically off by a factor of 1.6, either way. Both missed our pass mark of 1.5. Defects nearly always lower the conductivity, so the tally of signs says little here."], "members": [{"member": "a charge of 0", "note": "It's rough in every method, for a reason that its own record gives.", "r²SCAN": 45.4, "HSE06": 47.0, "PBEsol": 46.6}, {"member": "a charge of −1", "r²SCAN": 12.3, "HSE06": 12.7, "PBEsol": 12.6}], "agreement": {"margin": 1.0, "all methods": {"on_each_member's_sign": {"agree": 2, "disagree": 0}, "on_each_pair's_order": {"agree": 1, "disagree": 0}}, "HSE06 against r²SCAN": {"on_each_member's_sign": {"agree": 2, "disagree": 0}, "on_each_pair's_order": {"agree": 1, "disagree": 0}, "mean_difference": 1.0, "mean_absolute_difference_as_percent_of_the_mean_size": 3.5, "mean_absolute_difference_in_changes_between_members_as_percent_of_their_mean_size": 3.6}, "PBEsol against r²SCAN": {"on_each_member's_sign": {"agree": 2, "disagree": 0}, "on_each_pair's_order": {"agree": 1, "disagree": 0}, "mean_difference": 0.75, "mean_absolute_difference_as_percent_of_the_mean_size": 2.6, "mean_absolute_difference_in_changes_between_members_as_percent_of_their_mean_size": 2.7}}}, {"quantity": "the guest's mean stiffness against being moved alone, as a change in per cent from that of the atom that it replaces", "methods_and_checks": ["Each value is from VASP's force constants in that method, our T-matrix for one defect, and phono3py's Boltzmann equation, with our own sum over the three lowest branches. HSE06 and PBEsol take part of their force constants from r²SCAN, so the three aren't independent. Scattering by free carriers is left out, and for dopants that give them the measured added resistivity is typically four times r²SCAN's. For other impurities r²SCAN's is typically off by a factor of 1.6, either way. Both missed our pass mark of 1.5."], "members": [{"member": "a charge of 0", "note": "It's rough in every method, for a reason that its own record gives.", "r²SCAN": -22.0, "HSE06": -25.0, "PBEsol": -21.0}, {"member": "a charge of −1", "r²SCAN": -9.0, "HSE06": -11.0, "PBEsol": -9.0}], "agreement": {"margin": 2.0, "all methods": {"on_each_member's_sign": {"agree": 2, "disagree": 0}, "on_each_pair's_order": {"agree": 1, "disagree": 0}}, "HSE06 against r²SCAN": {"on_each_member's_sign": {"agree": 2, "disagree": 0}, "on_each_pair's_order": {"agree": 1, "disagree": 0}, "mean_difference": -2.5, "mean_absolute_difference_as_percent_of_the_mean_size": 16.1, "mean_absolute_difference_in_changes_between_members_as_percent_of_their_mean_size": 7.7}, "PBEsol against r²SCAN": {"on_each_member's_sign": {"agree": 2, "disagree": 0}, "on_each_pair's_order": {"agree": 1, "disagree": 0}, "mean_difference": 0.5, "mean_absolute_difference_as_percent_of_the_mean_size": 3.2, "mean_absolute_difference_in_changes_between_members_as_percent_of_their_mean_size": 7.7}}}]}